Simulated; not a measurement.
{"material": "amorphous Ti₇₈Hf₂₂ oxide", "nominal_atomic_percent": {"Hf": 7.33, "O": 66.67, "Ti": 26.0}, "how_its_cells_were_made": "The learned potential PET-MAD-S 1.6 cooled 6 melts of about 100 atoms (starting temperature 2900 to 3300 K) at 65 to 72 K/ps, with its pressure corrected to DFT's, to 45% of their starting temperature, and then to 300 K in a few ps. VASP, in r²SCAN+rVV10 without spin, then relaxed each glass's atoms and volume at 0 K. Springs kept the hot anions from pairing. So fast a quench leaves more disorder than a real glass has, and the composition may really crystallise or unmix.", "cell": "Number 3 of 6. One cell's values scatter about the glass's.", "atoms_in_the_cell": {"Hf": 7, "O": 66, "Ti": 26}, "structure": {"method": "A learned potential's quench, last relaxed in r²SCAN+rVV10 by our DFT code.", "cubic_cell_side_angstrom": 10.444, "positions_angstrom": {"Hf": [[6.0, 8.45, 6.11], [1.78, 4.92, 4.11], [10.08, 2.0, 9.06], [2.94, 7.95, 4.2], [9.41, 10.33, 6.7], [8.41, 7.68, 0.73], [9.92, 7.45, 3.73]], "O": [[1.05, 0.2, 5.96], [5.03, 5.75, 1.81], [6.12, 6.2, 5.79], [6.46, 8.08, 1.29], [6.9, 9.37, 4.38], [8.32, 2.07, 10.29], [7.83, 8.77, 6.96], [1.2, 9.1, 0.38], [9.96, 6.84, 1.67], [6.6, 2.6, 6.88], [7.71, 1.93, 3.42], [0.14, 0.09, 8.52], [9.35, 3.3, 1.87], [10.1, 2.02, 6.82], [2.78, 6.18, 10.39], [3.05, 10.21, 4.41], [3.86, 8.67, 10.01], [10.26, 5.37, 3.54], [7.8, 5.7, 0.53], [5.73, 1.49, 9.49], [4.07, 2.09, 2.29], [8.96, 9.56, 10.43], [1.79, 7.99, 8.61], [10.38, 8.41, 7.13], [9.98, 0.77, 2.94], [1.94, 0.56, 2.24], [3.41, 3.51, 10.22], [3.44, 3.6, 4.38], [8.84, 3.55, 8.34], [7.43, 6.38, 3.26], [3.14, 1.7, 6.22], [3.8, 0.6, 0.22], [1.35, 3.85, 2.31], [8.22, 0.85, 8.29], [10.29, 5.84, 7.27], [2.47, 6.36, 2.73], [8.57, 4.05, 5.54], [3.41, 6.02, 5.03], [1.0, 3.99, 5.76], [0.54, 4.8, 10.39], [5.3, 1.48, 4.66], [4.66, 4.45, 7.03], [1.12, 6.83, 5.04], [1.48, 1.93, 4.17], [1.19, 3.22, 8.33], [6.31, 9.44, 9.36], [8.76, 6.87, 5.39], [5.01, 7.97, 4.27], [2.44, 5.77, 7.92], [9.68, 9.51, 4.73], [6.27, 4.15, 9.14], [5.17, 6.22, 9.63], [8.1, 0.84, 5.46], [9.37, 7.48, 9.29], [3.59, 8.56, 2.15], [6.15, 3.31, 1.15], [7.57, 6.02, 7.83], [4.87, 7.37, 7.58], [2.96, 0.03, 8.29], [8.49, 8.68, 2.66], [4.99, 9.97, 6.92], [6.25, 4.06, 4.46], [0.66, 1.85, 0.34], [7.17, 0.57, 1.45], [1.14, 8.68, 3.35], [2.7, 8.39, 6.22]], "Ti": [[2.01, 4.51, 9.38], [3.61, 1.67, 4.0], [8.3, 0.04, 3.69], [4.51, 2.33, 0.54], [7.66, 2.34, 1.6], [7.12, 2.61, 8.54], [8.86, 7.19, 7.44], [5.78, 5.64, 7.9], [7.56, 5.51, 4.85], [6.84, 2.3, 5.07], [7.54, 0.15, 10.04], [4.68, 10.27, 9.09], [2.69, 9.78, 1.08], [3.64, 6.78, 1.43], [9.8, 4.06, 6.83], [0.27, 8.88, 9.28], [6.15, 5.12, 0.4], [0.95, 10.4, 4.02], [4.66, 4.74, 5.28], [0.67, 2.08, 2.07], [10.26, 4.89, 1.67], [3.14, 10.24, 6.55], [1.37, 7.06, 6.95], [3.53, 7.22, 8.94], [1.41, 2.18, 6.05], [6.54, 8.01, 3.05]]}}, "density": {"method": "The volume that VASP's r²SCAN+rVV10 gave after the learned potential's quench.", "known_error": "It was 4% from the measured density (root mean square) in 45 oxide glasses and dense films.", "g_per_cm3": 5.17}, "thermal_conductivity": {"method": "Calculated by the harmonic theory of Allen and Feldman, in r²SCAN+rVV10 without spin, by our plane-wave PAW DFT code. That relaxed the cell's atoms again at its volume, to 0.003 eV/Å, and found its force constants by perturbation theory, at 500 eV and Γ. They were interpolated to 4×4×4 wavevectors, with the long-ranged forces of the Born charges. A mode's diffusivity sums its couplings to the others by the heat flux, and we gave that sum's delta function a Gaussian's standard deviation of 1.3 meV, which is four spacings of the lower half of the modes. The modes have Bose–Einstein statistics, and the structure is frozen at every temperature. Anharmonicity, the long free paths of sound waves, any electrons' heat and a film's interfaces are left out.", "known_error": "It usually reads low, and it failed its check on films. For about 55 bulk oxide glasses at room temperature, it gave a median 0.8 of the measured value, and 0.65 to 1.1 for eight in ten. About a quarter of those were measured as diffusivities, which we multiplied by our own heat capacities. For 19 oxide and nitride films the median was 0.8 too, but that range was 0.5 to 1.6, and it predicted the changes between one laboratory's films no better than assuming none. In–Zn and In–Ga–Zn oxides read 0.45 to 0.75, and no oxide of Hf or Zr could be checked. Other temperatures are nearly unchecked, and the cold values can be much lower still, as Si₃N₄'s was at 100 K.", "at_300_k_w_per_m_k": 1.03, "along_x_y_and_z_at_300_k_w_per_m_k": [1.02, 1.0, 1.07], "by_temperature_w_per_m_k": {"100 K": 0.443, "150 K": 0.658, "200 K": 0.822, "250 K": 0.943, "300 K": 1.03, "400 K": 1.15, "500 K": 1.21, "600 K": 1.25}}, "dielectric_response": {"method": "Perturbation theory in r²SCAN+rVV10 by our DFT code, on a shifted 2×2×2 mesh, with the ions' part from the harmonic modes at Γ. One soft mode can dominate that part in a cell.", "known_error": "These weren't themselves checked against measurements. In 356 oxide cells both constants were a median 2% above those of a method in VASP, whose static constant erred by about 25% against measured oxides. That one was 1.6 to 1.8 times too high for five of nine films with much La or Zr, and only 0.4 to 0.6 of the four highest measured constants, those of Nb₂O₅, SrTa₂O₆, LaLuO₃ and a bismuth borate.", "electronic_dielectric_constant": 5.28, "static_dielectric_constant": 24.2, "mean_born_charges_e": {"Hf": 5.41, "O": -2.6, "Ti": 5.13}}, "run_times": ["r²SCAN+rVV10 relaxation, perturbation theory with a field and Allen–Feldman sums in our DFT code (99 atoms): 525 s on 16 vCPUs (AMD EPYC)."]}